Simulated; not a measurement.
{"formula": "NiSn(SO4)2", "space_group": "C2/m", "property": "relaxed structure and formation energy", "method": {"name": "r²SCAN+U (U = 2.4 eV on Ni)", "program": "dft", "known_error": "On oxides and halides with a U in our tests, it missed measured formation enthalpies by 0.03 eV per atom and volumes by 1% on average. Its competing phases and elements may have used one too. Put on one zero, their energies agreed within 0.13 meV per atom in nine of ten, but about one magnetic run in fifty ended in another state."}, "notes": ["A learned potential took the relaxation's first steps, and DFT finished it. No distortion of lower symmetry was looked for, except any that an order of spins or orbitals brings, so the crystal may be unstable against one.", "The values with spin–orbit coupling rest on a further run, with no atom moved and the spins started along c. All the others leave it out.", "The hull is built from a list of measured and predicted phases of these elements, in the same method. Most of those were relaxed by a learned potential and then loosely by DFT, which in a few left the potential's cell as it was.", "The energies of the metals with a U, and of O₂, F₂ and Cl₂, each have a shift that is fitted to measured formation enthalpies.", "A label such as O1 counts that element's sites, in the structure's order.", "Through its 6 O, Ni shares edges with 2 Sn, and corners with 6 S. Through its 6 O, Sn shares edges with 2 Ni, and corners with 6 S. Through its 4 O, S shares corners with 3 Ni and 3 Sn.", "Our list of phases has no other structure of this formula, so none was compared.", "Its gap is called direct or indirect in the zone of the magnetic cell, which is twice as large as the crystal's primitive cell and folds its bands.", "In our tests on oxides of divalent Mn or Ni, the gap in r²SCAN with a U was mostly too narrow, by up to 1.8 eV.", "r²SCAN+U can choose the wrong magnetic order, or give one to a crystal that really has none."], "values": {"formation_energy_eV_per_atom": -1.518, "energy_above_hull_meV_per_atom": 47, "band_gap_eV": 3.93, "gap_is_direct": false, "least_direct_gap_eV": 3.98, "density_g_per_cm3": 4.0, "volume_Å3_per_atom": 12.8, "magnetic_order": "antiferromagnetic", "kind_of_order_is_decided_in_this_method": true, "net_moment_μB_per_formula_unit": 0.0, "formation_energy_with_spin_orbit_eV_per_atom": -1.514, "band_gap_with_spin_orbit_eV": 3.92, "dimensions_of_bonding": 3, "is_polar": false, "nearest_neighbours_Å": {"S–O": 1.45, "Ni–O": 2.01, "Sn–O": 2.55}, "neighbours": {"Ni": "6 O (2 at 2.01 and 4 at 2.08 Å) [NiO₆ octahedron, angles 84 to 96°]", "Sn": "6 O (4 at 2.55 and 2 at 2.56 Å)", "S": "4 O (1 at 1.45, 1 at 1.48 and 2 at 1.50 Å)", "O1": "1 S at 1.45 Å and 1 Ni at 2.01 Å (S–O–Ni 142°)", "O2": "1 S at 1.48 Å and 1 Sn at 2.56 Å (S–O–Sn 133°)", "O3": "1 S at 1.50 Å, 1 Ni at 2.08 Å (S–O–Ni 131°) and 1 Sn at 2.55 Å"}, "shortest_distances_of_other_pairs_Å": {"Ni–Sn": 3.66}, "lowest_mixture_of_other_formulas": [{"formula": "NiSO4", "space_group": "Cmcm", "share_of_atoms": 0.5, "formation_energy_eV_per_atom": -1.521, "structure_is_from": "the Materials Project"}, {"formula": "Sn(SO4)2", "space_group": "Pbca", "share_of_atoms": 0.306, "formation_energy_eV_per_atom": -1.557, "structure_is_from": "the Materials Project"}, {"formula": "SnO2", "space_group": "P4_2/mnm", "share_of_atoms": 0.167, "formation_energy_eV_per_atom": -1.968, "structure_is_from": "the Materials Project"}, {"formula": "S", "share_of_atoms": 0.028}], "energy_above_that_mixture_meV_per_atom": 47}, "structure": {"cell": {"a": 8.059, "b": 5.218, "c": 7.318, "beta": 93.63}, "sites": [["Ni", "2a", 0, 0, 0], ["Sn", "2c", 0, 0, 0.5], ["S", "4i", 0.3684, 0, 0.2169], ["O", "4i", 0.246, 0, 0.0626], ["O", "4i", 0.2982, 0, 0.3986], ["O", "8j", 0.0235, 0.2671, 0.7923]], "relaxed_in": "r²SCAN+U (U = 2.4 eV on Ni)", "before_relaxation": {"source": "a calculated one from the Alexandria database", "space_group": "C2/m", "cell": {"a": 8.235, "b": 5.253, "c": 7.405, "beta": 92.71}, "sites": [["Ni", "2a", 0, 0, 0], ["Sn", "2c", 0, 0, 0.5], ["S", "4i", 0.3624, 0, 0.2194], ["O", "4i", 0.241, 0, 0.0693], ["O", "4i", 0.2945, 0, 0.4021], ["O", "8j", 0.0311, 0.2669, 0.7921]]}}, "notes_on_the_results": {"notes": ["The formation energy is relative to Ni's fitted energy, grey Sn, orthorhombic S₈ and O₂'s fitted energy.", "The relaxed crystal is itself among the listed phases, one from Alexandria.", "Occupations of the d shells' natural orbitals, out of 1 for each spin, with U = 2.4 eV on Ni: Ni, majority 1.00 × 3, 0.99 × 2 and minority 1.00 × 3, 0.11 × 2."]}, "run_times": {"relaxation_and_ground_state": ["The learned potential PET-OMat, first guess at the structure, which DFT may not use (12 atoms): 12 s on 4 vCPUs (AMD EPYC).", "r²SCAN+U single point, 8 runs: from 6 s (12 atoms, 64 k-points, light settings) to 15 s (24 atoms, 30 k-points, spin-polarised, light settings) on 4 vCPUs (AMD EPYC), summing to 93 s.", "r²SCAN+U single point, 3 runs (24 atoms, spin-polarised, light settings): from 7 s (36 k-points) to 9 s (32 k-points) on 16 vCPUs (AMD EPYC), summing to 25 s.", "r²SCAN+U relaxation, 3 runs (spin-polarised): from 14 s (12 atoms, 288 k-points, 2 steps) to 28 s (24 atoms, 144 k-points, 2 steps) on 16 vCPUs (AMD EPYC), summing to 57 s.", "r²SCAN+U single point with band energies, 4 runs (24 atoms, spin-polarised): from 10 s (24 k-points, bands at 15 k-points) to 49 s (144 k-points, bands at 135 k-points) on 16 vCPUs (AMD EPYC), summing to 2.0 min.", "r²SCAN+U+SOC single point with band energies (24 atoms, 24 k-points, bands at 15 k-points): 2.0 min on 16 vCPUs (AMD EPYC).", "Together these used 94 vCPU-minutes."]}}